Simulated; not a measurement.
{"formula": "RbAg3Br4", "space_group": "I-42m", "property": "orbital make-up of the electronic states", "method": {"name": "r²SCAN+rVV10, with Löwdin's projections of the states", "program": "our DFT code", "known_error": "In our tests on 61 crystals, our DFT code and VASP agreed within 0.05 eV on a centre and 1 point on a share nine times in ten, but another choice of orbitals often changes a share by 10 to 60% of itself, and typically moves a centre by 0.1 eV, or by 0.3 for an early metal's d and 0.7 for a metal's p."}, "notes": ["Our DFT code projects the states on free atoms' orbitals, made orthogonal by Löwdin's method, and our own script averages over energy, so counts and shares are approximate.", "A shell's centre is the mean energy of the middle 80% of its filled states, over all its element's atoms, and its marks are the means around their 10% and 90% points. Its count includes its share of the bonds, so a formally empty shell has one too.", "Energies are from the valence-band top, and states are counted down to −12 eV, or −17 for Rb 4p and Br 4p. A shell may have gaps between its marks, so its centre is a mean and needn't be a level. Weight in a distant band can pull a mark far out, and the centre too.", "The shares of the highest filled and the lowest empty state are means over any states that are degenerate with them. Those within 0.3 eV can differ, since a flatter band nearby can outweigh that state.", "These states are calculated without spin–orbit coupling, which would split Br 4p and Rb 4p.", "The remaining notes are on the crystal's structure and ground state.", "r²SCAN+rVV10 puts Cu's and Ag's filled d levels too high, so such a compound's gap is typically 1 to 2 eV too narrow, and can close."], "caution": "Some of these results are doubtful; see the notes after them.", "values": {"filled_shells": {"Rb 4p": {"electrons_per_atom": 6.0, "centre_eV": -10.16, "lower_mark_eV": -10.2, "upper_mark_eV": -10.1}, "Ag 4d": {"electrons_per_atom": 9.9, "centre_eV": -2.75, "lower_mark_eV": -4.1, "upper_mark_eV": -1.2}, "Br 4p": {"electrons_per_atom": 5.6, "centre_eV": -2.77, "lower_mark_eV": -4.4, "upper_mark_eV": -0.9}}, "shares_within_0.3_eV_of_the_valence_band_top_percent": {"Br 4p": 57, "Ag 4d": 40, "the rest": 3}, "shares_within_0.3_eV_of_the_conduction_band_bottom_percent": {"Br 4p": 5, "Ag 4d": 2, "the rest": 93}, "shares_of_the_highest_filled_state_percent": {"Br 4p": 60, "Ag 4d": 39, "the rest": 1}, "shares_of_the_lowest_empty_state_percent": {"Ag 4d": 2, "Br 4p": 1, "the rest": 98}}, "structure": {"cell": {"a": 7.493, "c": 8.131}, "sites": [["Rb", "2a", 0, 0, 0], ["Ag", "2b", 0, 0, 0.5], ["Ag", "4d", 0, 0.5, 0.25], ["Br", "8i", 0.2141, 0.2141, 0.3252]], "relaxed_in": "r²SCAN+rVV10", "starting_structure": "a calculated one from the Alexandria database"}, "ground_state": {"method": "r²SCAN+rVV10", "program": "our DFT code", "energy_above_hull_meV_per_atom": 51, "magnetic_order": "none"}, "notes_on_the_results": {"notes": ["The highest energy at which Rb 4p holds most of the states is −10.05 eV, and the next band begins 5.00 eV above that.", "The rest of the states lies in shells that aren't named, such as most elements' outer s, or in no orbital, as between the atoms. At the conduction-band bottom it is so large that the named shells are a poor description. Most metals' empty p shells aren't projected on, so their neighbours' counts and shares take in part of that weight."]}, "run_times": {"this_property": ["Our DFT code, r²SCAN+rVV10 single point with density of states (8 atoms, 5×5×5 k-mesh, 11×11×11 k-mesh for the density of states): 23 s on 16 vCPUs (Intel Xeon)."]}}